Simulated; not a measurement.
{"material": "amorphous Zr₆₃Ti₂₇Al₁₀", "nominal_atomic_percent": {"Al": 10.0, "Ti": 27.0, "Zr": 63.0}, "how_its_cells_were_made": "The learned potential PET-MAD-S 1.6 cooled 6 melts of about 100 atoms (starting temperature 2200 to 2400 K) at 25 to 74 K/ps, with its pressure corrected to DFT's, to 45% of their starting temperature, and then to 300 K in a few ps. VASP, in r²SCAN at one k-point, without spin, then relaxed each glass's atoms and volume at 0 K. So fast a quench leaves more disorder than a real glass has, and the composition may really crystallise or unmix.", "cell": "Number 3 of 6. One cell's values scatter about the glass's.", "atoms_in_the_cell": {"Al": 10, "Ti": 27, "Zr": 63}, "structure": {"method": "A learned potential's quench, relaxed in r²SCAN by VASP.", "cubic_cell_side_angstrom": 12.8, "positions_angstrom": {"Al": [[1.44, 0.2, 7.6], [5.96, 11.39, 3.04], [8.67, 0.74, 12.4], [0.42, 6.34, 10.14], [10.57, 8.12, 3.52], [10.76, 3.02, 6.46], [6.86, 1.23, 8.11], [0.81, 6.03, 4.8], [6.58, 7.13, 12.57], [2.51, 10.49, 11.84]], "Ti": [[10.23, 11.11, 11.64], [3.6, 9.77, 3.74], [3.16, 4.67, 5.55], [1.56, 0.68, 10.45], [4.66, 5.49, 1.29], [8.86, 5.34, 12.56], [0.36, 4.65, 7.27], [8.26, 1.56, 5.81], [4.3, 2.77, 1.35], [6.34, 1.58, 10.86], [5.63, 2.93, 6.16], [4.2, 10.67, 1.05], [11.49, 11.08, 3.77], [3.0, 0.34, 0.04], [12.37, 2.17, 8.53], [2.94, 2.49, 3.72], [3.59, 0.94, 5.79], [8.04, 0.48, 3.08], [2.7, 11.18, 9.3], [3.9, 7.93, 0.57], [5.3, 4.13, 3.58], [5.78, 1.62, 3.63], [4.79, 12.1, 11.13], [6.31, 4.35, 11.93], [7.18, 5.75, 2.14], [2.42, 4.78, 2.75], [2.34, 7.5, 2.9]], "Zr": [[7.83, 11.84, 10.25], [2.49, 8.42, 9.67], [11.52, 1.58, 11.4], [9.9, 7.08, 8.35], [7.53, 6.08, 9.87], [8.24, 4.0, 7.53], [11.41, 12.6, 6.5], [1.31, 2.66, 0.54], [1.18, 11.89, 4.86], [9.62, 1.21, 8.68], [12.68, 7.48, 7.52], [11.89, 4.59, 12.35], [1.24, 3.57, 10.26], [0.13, 11.97, 12.66], [0.54, 10.19, 7.45], [10.54, 2.51, 1.19], [8.75, 3.15, 10.84], [2.86, 5.69, 8.39], [7.59, 10.78, 0.39], [9.94, 5.41, 2.33], [8.09, 7.12, 4.64], [10.82, 5.88, 5.53], [6.01, 9.38, 5.44], [1.35, 10.35, 2.03], [10.26, 12.21, 1.53], [4.52, 6.37, 10.81], [12.34, 3.86, 3.35], [7.48, 2.96, 1.33], [8.34, 3.86, 4.34], [10.24, 10.13, 8.72], [7.71, 8.71, 7.74], [12.66, 9.51, 10.41], [8.51, 11.72, 6.82], [6.07, 12.5, 5.65], [5.63, 11.07, 8.47], [10.54, 1.36, 3.99], [4.87, 8.08, 8.18], [10.9, 4.61, 9.26], [0.21, 0.84, 2.59], [1.08, 8.13, 12.56], [11.43, 9.45, 1.02], [8.64, 10.38, 3.7], [2.76, 7.78, 6.0], [5.48, 3.84, 9.02], [6.0, 5.8, 6.73], [10.4, 9.16, 6.06], [5.26, 9.4, 11.25], [3.85, 2.87, 11.34], [0.4, 8.87, 4.56], [2.21, 5.42, 12.55], [6.24, 8.66, 2.29], [5.88, 0.38, 0.76], [10.93, 7.24, 11.63], [8.38, 8.85, 10.87], [0.66, 2.25, 5.55], [8.88, 8.09, 1.17], [4.11, 0.85, 8.85], [12.64, 6.6, 2.0], [2.64, 2.88, 7.69], [4.91, 6.82, 4.07], [3.34, 12.69, 2.97], [3.45, 10.77, 6.53], [11.98, 12.27, 9.46]]}}, "density": {"method": "The volume that VASP's r²SCAN gave after the learned potential's quench.", "known_error": "Against 31 measured amorphous metals it was 3% high on average, and its root-mean-square error in a change was 9%.", "g_per_cm3": 5.79}, "resistivity": {"method": "Calculated by the Kubo–Greenwood formula, in r²SCAN without spin, by our plane-wave PAW DFT code, at 500 eV on a shifted 3×3×3 mesh. The formula's delta function is broadened to a half-width of 0.1 eV at 1/e of its height. The conductivity is averaged over the axes. The structure is VASP's relaxed one, with no thermal motion, so the temperature enters only by the Fermi function. Spin–orbit coupling, localisation beyond the cell, and a real sample's impurities, voids and surfaces are left out.", "known_error": "It narrowly missed our bar on 93 measured amorphous metals with under 40% of Mn, Fe and Co. It was about 10% low on average, and the root-mean-square error of the logarithm was 26% (32% among films), against 53% for one constant. By a split made afterwards, the 71 that are based on transition metals give 21% against 28%, with 83% of clearly different pairs in the right order, where our bar is 85%. All ten that measure over 300 µΩ cm came out at 0.4 to 0.7 of that. Only one of the 93 held nitrogen, and none was a boride or phosphide of an early transition metal.", "cautions": ["Some of these results are doubtful; see the notes after them."], "at_300_k_microohm_cm": 169.0, "at_other_broadenings_microohm_cm": {"0.05 eV": 176.0, "0.2 eV": 164.0, "0.4 eV": 155.0}, "notes_on_the_results": {"cautions": ["In this cell, the program found no broadening at which the conductivity is level at 300 K.", "Among the checked alloys that were calculated at 100 to 200 µΩ cm, one constant did as well as this method (22%), so a small difference from another such alloy may not be real."]}}, "density_of_states": {"method": "Our sums over the same levels, in r²SCAN without spin, by our plane-wave PAW DFT code, each broadened by exp(−x²/s²) with s = 0.15 eV, and counting both spins.", "known_error": "It wasn't checked against measurements. A measured Sommerfeld coefficient is larger than the bare one, by the electrons' coupling to vibrations and spins.", "at_the_fermi_level_per_ev_and_atom": 1.1}, "run_times": ["r²SCAN ground state and Kubo–Greenwood sums in our DFT code (100 atoms): 338 s on 16 vCPUs (AMD EPYC)."]}